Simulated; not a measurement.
{"stack_from_the_bottom_up": "Mo(110) | about 7.5 O atoms per nm² | W(110)", "subject": "The electrical resistance and the adhesion of a join that holds foreign atoms, such as an etch, a precursor or the air leaves, as at the floor of a via in a chip's wiring.", "series": ["Mo(110) | about 7.5 O atoms per nm² | another conductor (what changes is that conductor, and with it the match of the lattices)", "W(110) | about 7.5 O atoms per nm² | another conductor (what changes is that conductor, and with it the match of the lattices)", "O between Mo(110) and W(110) (what changes is its amount)", "About 7.5 foreign atoms per nm² between Mo(110) and W(110) (what changes is their element)"], "method": {"structure": "Plane-wave PAW r²SCAN in our DFT code, at 0 K, with a smooth cutoff centred on 540 eV and no spin–orbit coupling. The slab has 83 atoms and 56 Å², with vacuum beyond it and a dipole correction. Its crystals share one plane lattice, at which each bulk was relaxed along the normal. Each lead's outer planes keep that bulk's spacing, and the upper ones move as one block. The rest was relaxed with 14 k-points in the plane and 0.2 eV of Gaussian smearing, without spin.", "search": "The learned potentials PET-MAD-XS and PET-MAD proposed forms, in 1,485 relaxations and short anneals. Those varied each crystal's translation and twin, the foreign atoms' places, and the number of each lead's atoms at its face (by whole formula units), which come from or go to its bulk. 3 of 4 independent searches ended within 0.01 J/m² of PET-MAD's lowest. r²SCAN relaxed 13 forms, and the lowest that kept both leads' crystals whole is given. The faces, their orientation and the repeat were chosen, and the foreign atoms were kept at the join and from forming a gas's molecules, so their loss wasn't tried.", "resistance": "Landauer transmission at zero bias between two semi-infinite perfect crystals, from plane-wave PAW DFT in our DFT code, in r²SCAN, PBEsol, LAK (the meta-GGA of Lebeda, Aschebrock and Kümmel) and PBEsol+SOC (with spin–orbit coupling), all on one structure. The junction's potential comes from a slab of 163 atoms, with about 15 Å or more of each crystal, k-points that span 38 Å or more, a Gaussian smearing of 0.1 eV and no search for lower electronic states. Each crystal's potential comes from a bulk run of its own. The plane waves fade out smoothly around 540 eV in r²SCAN, 510 eV in PBEsol, 570 eV in LAK and 510 eV in PBEsol+SOC. The conductance per area, G, is averaged over the electrons' energies at 300 K, with the atoms at rest, and is summed over 100 inequivalent k-points in r²SCAN, on a fixed mesh of 14×14. With G₁ and G₂ the perfect crystals' ballistic conductances, the specific resistance is 1/G − (1/G₁ + 1/G₂)/2, a formula that takes the arriving electrons' directions to be randomised. 1 fΩ m² is 10⁻¹⁵ Ω m².", "adhesion": "The work of separation is the least that was found for a cut at the join, with the foreign atoms free to take any place on either face, so a fast crack may need more. The leads' atoms only relax after each such move, though that can rebuild a face. None comes from or goes to the bulk on parting, so the faces keep any vacancies of the join. The potentials relaxed 1,292 partings, and r²SCAN their best 6. Those came from two independent searches, whose works differed by 0.02 J/m² (0.7%). They tried other places for the foreign atoms only in cuts that ran among them or within about a plane of the nearest, though then from any depth, and only relaxed the other cuts. Each half keeps the stack's plane lattice, and was shaken and relaxed by r²SCAN, with no other search for reconstructions. The energies are single points with 32 k-points and 0.15 eV of smearing, extrapolated to none, each with a search for lower electronic states, which tries other magnetic orders in r²SCAN only. PBEsol and RPBE use r²SCAN's structures, scaled evenly to their own mean volume of the two leads."}, "checks_and_errors": {"resistance": "This method missed its lab check. On sharp joins of 27 pairs of elemental metals, the main method differed from the resistances measured in cold, mostly sputtered multilayers by a factor of 1.8 on average, with 16 too high, and several off by over threefold. A magnet counted by a quarter of the sum of its two spins' resistances. Without the 4 pairs that mix most in those samples the mean factor was 1.6. Where two pairs' measurements differ by over 75%, it ordered them rightly 83% of the time. Through a layer of h-BN it was many orders of magnitude under the one measurement, whose transferred sheet may not have been in clean contact. We found no usable measurement for a conducting liner, a residue or a compound's join. As a second code, SIESTA with TBtrans repeated 88 of our smaller junctions in PBEsol, on the same structures and by the same formula. Of those, 53 had a liner or residue, and 81 were drawn at random. It gave no result on 2 more. It hadn't finished 2 more. Our DFT code's whole resistance differed from SIESTA's by a median 1.9%, and by at most 17%.", "adhesion": "Works of adhesion missed our lab check, on 12 similar pairs, nearly all with Cu. Clean cells at 0 K differed from the measurements, most of which were made hot, by 99% of their size on average (10 too high).", "our_tests_of_these_stacks": "In 12 stacks, longer leads with refined k-points moved the resistance by under 4%, but by 9% through graphene. In eight, denser k-points moved the work by under 1%. The structure is far less sure. Nearly tied forms have differed twofold in resistance. In ten such joins a repeat of 1.6 to 2 times the area, with nearly the same amount, changed the resistance by a median 11% and by up to 33%. It changed the work by a median 11% and by up to 43%, except that the weakest join's doubled. Those changes include any misses of the searches. In 12 drawn at random, a search of twice the effort from another seed ended over 0.01 J/m² lower twice and higher twice, by up to 0.09 J/m² (about 4% of a typical work). ", "limits": "A join with foreign atoms is in the lowest form that was found with the conductors' faces free to rearrange, and not as a process would leave it. Leads of one conductor are aligned or twinned, so their clean join has no ordinary grain boundary and little or no resistance, whereas two conductors' has its own. The repeat is too small for wide islands. Semilocal functionals can make an oxide or a halide conduct too well."}, "layers_in_r²SCAN": {"lower Mo": {"crystal": "bcc", "surface_cells": 8, "principal_strains_in_the_plane_percent": [0.3, 0.3], "strain_along_the_normal_percent": -0.3}, "O": {"atoms": {"O": 4}, "atoms_per_nm2": 7.1, "range_of_their_heights_A": 2.24}, "upper W": {"crystal": "bcc", "surface_cells": 8, "principal_strains_in_the_plane_percent": [-0.3, -0.3], "strain_along_the_normal_percent": 0.2, "least_angle_between_its_closest_rows_and_those_of_the_crystal_below_deg": 0}, "atoms_added_to_the_lower_and_the_upper_lead's_perfect_face": [-1, 0]}, "resistance": {"by_method": {"r²SCAN": {"specific_resistance_fOhm_m2": 1.19, "conductance_per_fOhm_m2": 0.4459, "perfect_crystal's_ballistic_conductance_per_fOhm_m2": {"lower Mo": 1.15, "upper W": 0.807}, "percent_of_channels_reflected": {"lower Mo": 61.4, "upper W": 44.7}, "percent_that_must_reflect_for_want_of_a_channel_at_the_same_wavevector_of_this_cell": {"lower Mo": 30.0, "upper W": 1.0}, "change_in_the_resistance_on_every_other_k_point_percent": -1.0}, "PBEsol": {"specific_resistance_fOhm_m2": 1.08, "conductance_per_fOhm_m2": 0.4855, "perfect_crystal's_ballistic_conductance_per_fOhm_m2": {"lower Mo": 1.19, "upper W": 0.888}, "percent_of_channels_reflected": {"lower Mo": 59.2, "upper W": 45.3}, "percent_that_must_reflect_for_want_of_a_channel_at_the_same_wavevector_of_this_cell": {"lower Mo": 27.0, "upper W": 2.0}, "change_in_the_resistance_on_every_other_k_point_percent": 0.2}, "LAK": {"specific_resistance_fOhm_m2": 1.32, "conductance_per_fOhm_m2": 0.4026, "perfect_crystal's_ballistic_conductance_per_fOhm_m2": {"lower Mo": 1.11, "upper W": 0.7}, "percent_of_channels_reflected": {"lower Mo": 63.9, "upper W": 42.5}, "percent_that_must_reflect_for_want_of_a_channel_at_the_same_wavevector_of_this_cell": {"lower Mo": 38.0, "upper W": 1.0}, "change_in_the_resistance_on_every_other_k_point_percent": -0.8}, "PBEsol+SOC": {"specific_resistance_fOhm_m2": 1.21, "conductance_per_fOhm_m2": 0.4343, "perfect_crystal's_ballistic_conductance_per_fOhm_m2": {"lower Mo": 1.17, "upper W": 0.752}, "percent_of_channels_reflected": {"lower Mo": 62.9, "upper W": 42.3}, "percent_that_must_reflect_for_want_of_a_channel_at_the_same_wavevector_of_this_cell": {"lower Mo": 36.0, "upper W": 0.0}, "change_in_the_resistance_on_every_other_k_point_percent": -2.7}}, "range_across_methods_as_percent_of_their_mean": 20.4, "what_it_adds_to_a_via_of_10_by_10_nm_in_r²SCAN_ohm": 11.9}, "adhesion": {"the weakest cut": {"work_of_separation_J_m2": {"r²SCAN": 3.19, "PBEsol": 3.38, "RPBE": 2.38}, "O_atoms_on_each_half": {"lower": 2, "upper": 2}, "outer_layers_of_each_relaxed_half_ending_at_its_face": {"lower": "8 Mo / 7 Mo / 2 O", "upper": "8 W / 8 Mo / 2 O"}, "work_functions_of_the_parted_faces_in_r²SCAN_eV": {"lower half": 4.51, "upper half": 4.7}}}, "other_low_forms": [{"r²SCAN_energy_over_the_given_form_J_m2": 0.002, "atoms_added_to_the_lower_and_the_upper_lead's_perfect_face": [-2, 0], "r²SCAN_specific_resistance_fOhm_m2": 0.83}, {"r²SCAN_energy_over_the_given_form_J_m2": 0.081, "atoms_added_to_the_lower_and_the_upper_lead's_perfect_face": [-2, 0], "r²SCAN_specific_resistance_fOhm_m2": 1.02}], "with_copper_for_comparison": {"Cu(111) | about 7.5 O atoms per nm² | Cu(111)": {"specific_resistance_fOhm_m2": {"r²SCAN": 1.27, "PBEsol": 1.19, "LAK": 1.32}, "work_of_separation_J_m2": {"r²SCAN": 1.55, "PBEsol": 1.49, "RPBE": 0.67}}}, "bonds_and_charges_in_r²SCAN": {"O": {"its_atoms": {"O": {"atoms": 4, "mean_bader_charge_e": -1.21}}, "their_neighbours": {"O-O": {"shortest_A": 2.68}, "O-Mo": {"shortest_A": 1.98, "within_2.53_A": {"for_each_atom": 4.2, "mean_A": 2.15}}, "O-W": {"shortest_A": 2.06, "within_2.53_A": {"for_each_atom": 0.8, "mean_A": 2.12}}}, "the_leads'_atoms_within_its_range_of_heights": {"Mo": {"atoms": 7, "mean_bader_charge_e": 0.28}}, "the_leads'_atoms_that_it_touches_beyond_that_range": {"Mo": {"atoms": 6, "mean_bader_charge_e": 0.33}, "W": {"atoms": 3, "mean_bader_charge_e": 0.21}}}, "the leads' deeper relaxed planes": {"lower Mo": {"Mo": {"atoms": 10, "mean_bader_charge_e": 0.03}}, "upper W": {"W": {"atoms": 16, "mean_bader_charge_e": 0.01}}}, "net_bader_charge_e_per_nm2": {"O": -8.6}}, "notes": ["From the bottom up, the repeat's layers of atoms around the O are 8 Mo / 8 Mo / 3 O / 7 Mo / 1 O / 8 W / 8 W, with 2.2, 1.2, 1.2, 1.0, 1.3 and 2.2 Å between their mean heights. The plane there that the fewest bonds between the leads' atoms cross has 64% as many as in the lower crystal, counting a bond as fading from 2.82 to 3.15 Å.", "On parting, 1 Mo of the leads moved by over 1 Å (up to 3.0), and the work includes whatever that rebuilding gains."], "structure": {"about": "The relaxed slab. Its first 16 atoms and its next 16 are perfect crystal, which the lower and the upper lead continue.", "cell_A": [[7.7401, 0.0, 0.0], [2.58, 7.2975, 0.0], [0.0, 0.0, 34.0]], "atoms_A": [["Mo", 5.16, 3.649, 8.722], ["Mo", 5.16, 6.385, 8.722], ["Mo", 2.58, 1.824, 8.722], ["Mo", 2.58, 4.561, 8.722], ["Mo", 0.0, 0.0, 8.722], ["Mo", 7.74, 2.737, 8.722], ["Mo", 7.74, 5.473, 8.722], ["Mo", 5.16, 0.912, 8.722], ["Mo", 6.45, 4.561, 6.5], ["Mo", 3.87, 0.0, 6.5], ["Mo", 3.87, 2.737, 6.5], ["Mo", 3.87, 5.473, 6.5], ["Mo", 1.29, 0.912, 6.5], ["Mo", 1.29, 3.649, 6.5], ["Mo", 9.03, 6.385, 6.5], ["Mo", 6.45, 1.824, 6.5], ["W", 9.333, 5.947, 24.61], ["W", 6.753, 1.386, 24.61], ["W", 6.753, 4.123, 24.61], ["W", 6.753, 6.859, 24.61], ["W", 4.173, 2.299, 24.61], ["W", 4.173, 5.035, 24.61], ["W", 1.593, 0.474, 24.61], ["W", 1.593, 3.211, 24.61], ["W", 8.043, 5.035, 26.856], ["W", 5.463, 0.474, 26.856], ["W", 5.463, 3.211, 26.856], ["W", 5.463, 5.947, 26.856], ["W", 2.883, 1.386, 26.856], ["W", 2.883, 4.123, 26.856], ["W", 2.883, 6.859, 26.856], ["W", 8.043, 2.299, 26.856], ["Mo", 1.622, 0.455, 15.788], ["Mo", 1.558, 3.357, 15.578], ["Mo", 9.338, 5.916, 15.789], ["Mo", 6.638, 4.192, 15.587], ["Mo", 6.628, 6.947, 15.573], ["Mo", 4.149, 2.431, 15.588], ["Mo", 4.093, 5.151, 15.582], ["Mo", 2.591, 1.729, 13.216], ["Mo", 2.651, 4.453, 13.223], ["Mo", 2.695, 7.133, 13.221], ["Mo", 7.669, 2.822, 13.094], ["Mo", 7.827, 5.433, 13.213], ["Mo", 5.095, 1.008, 13.096], ["Mo", 5.141, 3.677, 13.095], ["Mo", 5.232, 6.282, 13.224], ["Mo", 3.851, 2.741, 10.92], ["Mo", 3.876, 5.466, 10.936], ["Mo", 1.293, 0.896, 10.966], ["Mo", 1.299, 3.631, 10.959], ["Mo", 9.044, 6.376, 10.965], ["Mo", 6.46, 1.808, 10.938], ["Mo", 6.451, 4.577, 10.921], ["Mo", 6.463, 7.283, 10.958], ["W", 2.876, 1.423, 17.861], ["W", 2.861, 4.117, 17.882], ["W", 2.924, 6.802, 17.992], ["W", 7.979, 2.333, 17.807], ["W", 8.01, 5.055, 17.86], ["W", 5.451, 0.547, 17.805], ["W", 5.416, 3.278, 17.85], ["W", 5.476, 5.966, 17.883], ["W", 1.596, 0.487, 20.126], ["W", 1.577, 3.213, 20.102], ["W", 9.32, 5.949, 20.125], ["W", 6.744, 1.397, 20.102], ["W", 6.749, 4.127, 20.113], ["W", 6.756, 6.874, 20.103], ["W", 4.17, 2.303, 20.112], ["W", 4.179, 5.027, 20.139], ["W", 2.882, 6.861, 22.364], ["W", 8.039, 2.3, 22.359], ["W", 8.04, 5.036, 22.361], ["W", 5.463, 0.477, 22.359], ["W", 5.464, 3.209, 22.36], ["W", 5.464, 5.948, 22.362], ["W", 2.883, 1.389, 22.361], ["W", 2.881, 4.122, 22.362], ["O", 6.018, 2.434, 14.492], ["O", 8.592, 7.058, 14.353], ["O", 0.802, 1.553, 14.359], ["O", 7.207, 0.743, 16.592]]}, "run_times": ["r²SCAN relaxation of a bulk crystal, in our DFT code, 2 runs (1 atoms): 4 to 5 s each on 8 vCPUs (AMD EPYC).", "r²SCAN relaxation of the bulk crystals on their common plane lattice, in our DFT code (1 atoms): 26 s on 16 vCPUs (AMD EPYC).", "search for the stack's forms with the learned potentials PET-MAD-XS and PET-MAD, 4 runs (83 to 84 atoms): 1,821 to 3,822 s each on 16 vCPUs (AMD EPYC).", "r²SCAN relaxation of the stack, in our DFT code, 13 runs (81 to 84 atoms): 17 to 33 s each on one H200.", "r²SCAN single point of a strained bulk crystal, in our DFT code (1 atoms): 31 s on 16 vCPUs (AMD EPYC).", "r²SCAN single point, in our DFT code, 4 runs (50 to 83 atoms): 41 to 55 s each on one H200.", "search for the weakest cut with the learned potentials PET-MAD-XS and PET-MAD, 2 runs (83 atoms): 264 to 324 s each on 16 vCPUs (AMD EPYC, Intel Xeon).", "r²SCAN relaxation of one of the parted halves, in our DFT code, 6 runs (33 to 35 atoms): 59 to 100 s each on 16 vCPUs (AMD EPYC).", "r²SCAN relaxation of one of the parted halves, in our DFT code, 6 runs (48 to 50 atoms): 10 to 14 s each on one H200.", "r²SCAN single point, in our DFT code (33 atoms): 508 s on 16 vCPUs (AMD EPYC).", "PBEsol relaxation of a bulk crystal, in our DFT code (1 atoms): 7 s on 8 vCPUs (AMD EPYC).", "PBEsol relaxation of a bulk crystal, in our DFT code (1 atoms): 5 s on 16 vCPUs (AMD EPYC).", "PBEsol single point, in our DFT code (33 atoms): 228 s on 16 vCPUs (AMD EPYC).", "RPBE relaxation of a bulk crystal, in our DFT code (1 atoms): 6 s on 8 vCPUs (AMD EPYC).", "RPBE relaxation of a bulk crystal, in our DFT code (1 atoms): 6 s on 16 vCPUs (AMD EPYC).", "RPBE single point, in our DFT code (33 atoms): 186 s on 16 vCPUs (AMD EPYC).", "PBEsol single point, in our DFT code, 2 runs (50 to 83 atoms): 21 to 29 s each on one H200.", "RPBE single point, in our DFT code, 2 runs (50 to 83 atoms): 22 to 29 s each on one H200.", "r²SCAN transmission in our DFT code, 3 runs (162 to 163 atoms): 77 to 87 s each on one H200.", "PBEsol transmission in our DFT code (163 atoms): 90 s on one H200.", "LAK transmission in our DFT code (163 atoms): 107 s on one H200.", "PBEsol+SOC transmission in our DFT code (163 atoms): 456 s on one H200."]}